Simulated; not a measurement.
{"formula": "CaAg8Zn4", "space_group": "I4/mmm", "property": "electron–phonon coupling and superconductivity", "method": {"name": "Harmonic phonons and their coupling to the electrons by linear response in r²SCAN, without spin–orbit coupling, and then the isotropic Eliashberg equations, with an assumed μ* of 0.13, the conventional value (arXiv:cond-mat/9604124), which we take at the phonons' root mean square energy", "program": "dft", "known_error": "In our tests on 39 superconductors it gave 0.3 to 5.5 times the measured transition temperature, and typically 1.3 times, on 20 its λ was typically 1.5 times the value inferred from experiment, and a few metals that hardly superconduct, or don't, got transitions of up to 12 K."}, "notes": ["The mesh of phonons stands for a supercell 16 Å wide. The electrons' smearing of 0.4 eV, with which the phonons were calculated, can hide a weak charge-density wave. For the sums over the Fermi surface, the phonons and their coupling were interpolated onto a much denser mesh.", "A transition temperature of zero means that none was found down to 0.1 K."], "caution": "Some of these results are doubtful; see the notes after them.", "values": {"electron_phonon_coupling_lambda": 0.31, "lambda_by_the_element_that_moves": {"Ca": 0.02, "Ag": 0.21, "Zn": 0.09}, "three_lowest_branches_share_of_lambda_percent": 14, "most_strongly_coupled_share_of_the_zone_that_gives_half_of_lambda_percent": 48, "superconducting_temperature_K": 0.0, "superconducting_temperature_at_other_mu_star_K": {"0.10": 0, "0.16": 0}, "superconducting_temperature_anisotropic_K": 0.0, "sommerfeld_coefficient_with_phonon_enhancement_mJ_per_K2_per_mol_of_formula_units": 13, "states_of_both_spins_at_fermi_level_per_eV_per_atom": 0.31, "plasma_energy_eV": 6.7, "root_mean_square_fermi_speed_1e6_m_per_s": 0.97, "coupling_weighted_logarithmic_mean_phonon_energy_meV": 11, "coupling_weighted_root_mean_square_phonon_energy_meV": 13, "lambda_times_mean_square_phonon_energy_meV2": 57, "phonon_energy_below_which_half_of_lambda_lies_meV": 12, "highest_phonon_energy_meV": 29}, "structure": {"cell": {"a": 9.328, "c": 5.196}, "sites": [["Ca", "2a", 0, 0, 0], ["Ag", "8i", 0.3487, 0, 0], ["Ag", "8j", 0.2818, 0.5, 0], ["Zn", "8f", 0.25, 0.25, 0.25]], "relaxed_in": "r²SCAN", "starting_structure": "a calculated one from the Open Quantum Materials Database"}, "ground_state": {"method": "r²SCAN", "program": "dft", "energy_above_hull_meV_per_atom": 0, "magnetic_order": "none"}, "notes_on_the_results": {"notes": ["With an eighth of the points on the mesh for the Fermi surface, λ comes out within 1%. The full mesh's density of states is within 3% of the converged one. The phonons' own mesh wasn't refined. The phonons were calculated directly at none of the wavevectors that would double the primitive cell, so an instability there could be missed."]}, "run_times": {"this_property": ["r²SCAN single point, 2 runs (13 atoms): 10 s (45 k-points) and 37 s (384 k-points) on 4 vCPUs (Intel Xeon).", "r²SCAN relaxation (13 atoms, 160 k-points, 2 steps): 10 s on 16 vCPUs (Intel Xeon).", "r²SCAN DFPT electron–phonon coupling with its ground state, Boltzmann resistivity and Eliashberg equations (13 atoms, 6×6×6 k-mesh, 3×3×3 q-mesh, 16×16×16 fine k- and q-mesh): 29 min on 60 vCPUs (Intel Xeon).", "Together these used 29 vCPU-hours."]}}